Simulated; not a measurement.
{"formula": "Cs3Tl3CrBr8", "space_group": "C2/m", "property": "relaxed structure and formation energy", "method": {"name": "r²SCAN+U+rVV10 (U = 1 eV on Cr)", "program": "our DFT code", "known_error": "On oxides and halides with a U in our tests, it missed measured formation enthalpies by 0.03 eV per atom and volumes by 2% on average. Its competing phases and elements may have used any of our builds. Put on one zero, their energies agreed within 0.13 meV per atom in nine of ten, but about one magnetic run in fifty ended in another state."}, "notes": ["A learned potential took the relaxation's first steps, and DFT finished it. No distortion of lower symmetry was looked for, except any that an order of spins or orbitals brings, so the crystal may be unstable against one.", "The values with spin–orbit coupling rest on a further run, with no atom moved and the spins started along c. All the others leave it out. In our tests on six compounds, our DFT code and VASP differed by 0.01 eV per atom on average in the coupling's effect on the formation energy.", "The hull is built from a list of measured and predicted phases of these elements, in the same method. Most of those were relaxed by a learned potential and then loosely by DFT, which in a few left the potential's cell as it was.", "The energies of the metals with a U, and of O₂, F₂ and Cl₂, each have a shift that is fitted to measured formation enthalpies.", "A label such as Cs1 counts that element's sites, in the structure's order.", "The formation energy is relative to bcc Cs, hcp Tl, Cr's fitted energy and solid Br₂.", "Our list of phases has no other structure of this formula, so none was compared.", "In our tests on five chlorides and bromides, the gap in r²SCAN with a U was up to 1.5 eV too narrow.", "r²SCAN+U+rVV10 can choose the wrong magnetic order, or give one to a crystal that really has none.", "With a U, an order of the d orbitals can distort a crystal far more than it really does."], "caution": "Some of these results are doubtful; see the notes after them.", "structure": {"cell": {"a": 15.84, "b": 9.872, "c": 9.322, "beta": 121.28}, "sites": [["Cs", "2a", 0, 0, 0], ["Cs", "4f", 0.25, 0.25, 0.5], ["Tl", "2d", 0, 0.5, 0.5], ["Tl", "4e", 0.25, 0.25, 0], ["Cr", "2b", 0, 0.5, 0], ["Br", "4i", 0.2597, 0, 0.2432], ["Br", "4i", 0.2728, 0, 0.7904], ["Br", "8j", 0.0059, 0.3143, 0.8078]], "relaxed_in": "r²SCAN+U+rVV10 (U = 1 eV on Cr)", "before_relaxation": {"source": "a calculated one from the Alexandria database", "space_group": "R-3m", "cell": {"a": 9.949, "c": 23.028}, "sites": [["Cs", "9d", 0.5, 0, 0.5], ["Tl", "9e", 0.5, 0, 0], ["Cr", "3b", 0, 0, 0.5], ["Br", "6c", 0, 0, 0.258], ["Br", "18h", 0.1277, 0.8723, 0.57]]}}, "values": {"formation_energy_eV_per_atom": -1.331, "energy_above_hull_meV_per_atom": 85, "band_gap_eV": 1.44, "gap_is_direct": false, "least_direct_gap_eV": 1.49, "density_g_per_cm3": 4.54, "volume_Å3_per_atom": 41.52, "magnetic_order": "ferromagnetic", "kind_of_order_is_decided_in_this_method": false, "net_moment_μB_per_formula_unit": 4.0, "formation_energy_with_spin_orbit_eV_per_atom": -1.295, "band_gap_with_spin_orbit_eV": 1.42, "dimensions_of_bonding": 3, "is_polar": false, "nearest_neighbours_Å": {"Cr–Br": 2.6, "Tl–Br": 3.28, "Cs–Br": 3.5}, "neighbours": {"Cs1": "6 Br (2 at 3.52 and 4 at 3.61 Å)", "Cs2": "6 Br (2 at 3.50, 2 at 3.54 and 2 at 3.60 Å) [CsBr₆ octahedron, angles 69 to 111°]", "Tl1 and Tl2": "6 Br at 3.28 to 3.37 Å", "Cr": "6 Br (4 at 2.60 and 2 at 3.08 Å) [CrBr₆ octahedron, uneven bonds]", "Br1": "3 Tl (1 at 3.28 and 2 at 3.30 Å) and 3 Cs (2 at 3.50 and 1 at 3.52 Å)", "Br2": "1 Cr at 3.08 Å, 2 Tl at 3.28 Å and 2 Cs at 3.54 Å", "Br3": "1 Cr at 2.60 Å, 2 Tl at 3.37 Å and 2 Cs at 3.60 and 3.61 Å"}, "lowest_mixture_of_other_formulas": [{"formula": "TlBr", "space_group": "Pm-3m", "share_of_atoms": 0.4, "formation_energy_eV_per_atom": -0.954, "structure_is_from": "the Materials Project"}, {"formula": "CsCrBr3", "space_group": "C2/c", "share_of_atoms": 0.333, "formation_energy_eV_per_atom": -1.456, "structure_is_from": "the Materials Project"}, {"formula": "CsBr", "space_group": "Pm-3m", "share_of_atoms": 0.267, "formation_energy_eV_per_atom": -2.06, "structure_is_from": "the Materials Project"}], "energy_above_that_mixture_meV_per_atom": 85}, "notes_on_the_results": {"notes": ["Another state ties with parallel spins, which are shown by convention.", "The crystal's relaxation moved far from the starting structure.", "The crystal's relaxation began in space group R-3m with 15 atoms in the primitive cell, and didn't keep that symmetry.", "Through its 6 Br, each Tl shares edges with 4 Tl and 2 Cr. Through its 6 Br, Cr shares edges with 6 Tl. That count leaves out Cs.", "The magnetic order is undecided, since the lowest states are too close to rank with confidence. The spins lie 9.3 Å or more apart and hardly couple, so they would be paramagnetic at all but the lowest temperatures.", "The gap depends on the order: in r²SCAN+U+rVV10 and on the same k-points, another state, with opposed spins and no net moment, has a gap that is 0.08 eV wider.", "Occupations of the d shells' natural orbitals, out of 1 for each spin, with U = 1 eV on Cr: Cr, majority 0.99 × 3, 0.98, 0.29 and minority 0.16, 0.07, 0.05, 0.03 × 2.", "The electrons with a U may settle in several states, and this is the lowest that a search found in this cell. The orbitals with a U have less symmetry than the starting structure, and the atoms were free to follow.", "The band gap is indirect, from Γ to the zone-boundary point k = (1, 0, −0.5). Both edges of the gap belong to the majority spin. The least direct gap within one spin lies at a point near k = (0.01, 0.44, −0.5). Here k is in the reciprocal axes of the conventional cell."]}, "run_times": {"relaxation_and_ground_state": ["The learned potential PET-OMat, first guess at the structure, which DFT may not use (15 atoms): 16 s on 4 vCPUs (AMD EPYC).", "Our DFT code, r²SCAN+U+rVV10 single point (15 atoms, 16 k-points, spin-polarised): 35 s on 4 vCPUs (AMD EPYC).", "Our DFT code, r²SCAN+U+rVV10 search for the lowest filling of the orbitals, 3 runs (15 atoms, spin-polarised, light settings): from 25 s (6 k-points) to 2.9 min (9 k-points) on 4 vCPUs (AMD EPYC), summing to 4.2 min.", "Our DFT code, r²SCAN+U+rVV10 single point, 10 runs (15 atoms, spin-polarised): from 12 s to 20 s (both of those: 16 k-points) on 4 vCPUs (AMD EPYC), summing to 2.7 min.", "Our DFT code, r²SCAN+U+rVV10 single point, 8 runs (spin-polarised, light settings): from 6 s (15 atoms, 30 k-points) to 17 s (30 atoms, 15 k-points) on 16 vCPUs, summing to 73 s.", "Our DFT code, r²SCAN+U+rVV10 relaxation, 5 runs (spin-polarised): from 10 s (15 atoms, 36 k-points, 2 steps) to 31 s (30 atoms, 32 k-points, 2 steps) on 16 vCPUs, summing to 90 s.", "Our DFT code, r²SCAN+U+rVV10 single point with band energies, 4 runs (15 atoms, spin-polarised): from 18 s (12 k-points, bands at 16 k-points) to 45 s (4×4×4 k-mesh, bands at 51 k-points) on 16 vCPUs (Intel Xeon), summing to 2.2 min.", "Our DFT code, r²SCAN+U+rVV10+SOC single point with band energies (15 atoms, 12 k-points, bands at 16 k-points): 1.9 min on 16 vCPUs (Intel Xeon).", "Together these used 2.3 vCPU-hours."]}}